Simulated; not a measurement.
{"material": "amorphous SiO₂/largely crystalline HfO₂ with an oxide layer of 50% Hg and 50% Sn", "family": "dipole layers between amorphous silica and largely crystalline hafnia", "design": {"dopant": "Hg", "codopant": "Sn", "share": 50}, "added_cations_1e14_per_cm2": {"Hg": 3.63, "Sn": 3.63}, "method": "Learned potentials made this structure. NEP89 quenched the two films, and PET-MAD relaxed them, and then, with every mass set to 25 u, melted the middle of the stack at 5000 K, held it at 3200 K for 4.5 ps, cooled it to 1400 K in 9 ps and then to 100 K, and relaxed it. r²SCAN at 500 eV (PAW, Γ point, dipole correction) then relaxed it for up to 12 steps, towards 0.12 eV/Å. Atoms tagged 0 stayed where the potentials put them, and those tagged 2 moved as one body. The undoped stacks' and crystalline oxides' values were calculated beforehand in the DFT code, with the same PAW files. A threshold shift is the vacuum step of a blank, which is the same stack with a layer of HfO₂, less this stack's.", "check_against_measurements": "This method missed its check: for six elements, differences between mean shifts were 0.32 V off, where 0.25 was allowed and predicting no change gives 0.44. That supports a large change's direction, and not its size. The other quantities are unchecked. No measured shift was compared for Hg. No measured shift was compared for Sn.", "limits": "There is no silicon channel, gate metal or fixed charge, and the layer was put at the interface by hand. The potentials have no explicit long-range electrostatics. PET-MAD's energies favour large dipoles more than r²SCAN's do, so it probably exaggerates differences between layers. The slab's free faces can set its gap. The melt's height is fixed by an assumed volume for each oxide, which the added thickness mostly repeats.", "note": "This is one small glass. Its step scatters from glass to glass by 0.6 to 1.2 V, depending on the layer, so only the mean of many is a prediction. A state's shares are as the DFT code divides it among the atoms, and another division would give other shares.", "zero_of_the_shifts": "The blank only adds HfO₂ to HfO₂, which should shift nothing, yet its vacuum step lies 0.26 ± 0.05 V from that of the stack with no layer, for an unknown cause. So the zero of these shifts is unsure by about that much, and those from the blank were mostly more negative than the measured ones.", "threshold_shift_of_all_cells_V": {"mean": -0.387, "standard_error": 0.074, "cells": 104, "mean_from_the_stack_with_no_layer": -0.126}, "r2SCAN": {"vacuum_step_hafnia_less_silica_eV": -1.425, "slab_gap_eV": 2.123, "highest_filled_state_shares": {"O": 0.92, "Si": 0.0, "Hf": 0.04, "Sn": 0.0, "Hg": 0.03}, "lowest_empty_state_shares": {"O": 0.54, "Si": 0.01, "Hf": 0.04, "Sn": 0.14, "Hg": 0.26}, "threshold_shift_V": -0.215, "largest_force_left_eV_per_angstrom": 0.074, "dopants": {"Hg": {"effective_coordination_number": 2.4, "oxygen_bond_angstrom": 2.07, "share_of_its_oxygens_on_Si": 0.2, "share_of_its_oxygens_on_Hf": 0.6}, "Sn": {"effective_coordination_number": 4.58, "oxygen_bond_angstrom": 2.003, "share_of_its_oxygens_on_Si": 0.24, "share_of_its_oxygens_on_Hf": 0.65}}, "Si_O_Si_bridges": 44, "oxygens_on_one_Si": 8, "O_O_bonds": 0}, "HSE06_on_that_structure": {"vacuum_step_hafnia_less_silica_eV": -1.535, "slab_gap_eV": 3.198}, "structure_from_the_learned_potentials": {"cell_angstrom": [10.5, 10.5, 29.0], "elements": "O O Si O Si O Si O O O O Si O Si O O Si O O O O O O Si O O O O Si O O O Si Si Si O O Si O O Si O Si O O Si Si O O Si O Si Si O Si Si O O O O O O O O O O O Si O O Si Si O O Hf Hf O O O Hf Hf O O O O Hf Hf O Hf O Hf Hf O O O O O O O Hf Hf O O O O O O O O O Hf Hf O O O Hf Hf O O Hf O Hf O O O O Hf O Hf Hf O Hf Hf O O O O O Hf O Hf O O O Sn Hg O Hg O Hg O O O O Hg Sn O O Sn O Sn O O O", "tags": "00001100111011010101000000110000100001011011001110101111010001100100101011122122111212212221211121221111211112211212122221222111222112221212122111111111111111111111", "positions_angstrom": [[2.664, 7.051, 7.376], [5.564, 3.476, 7.848], [6.219, 0.589, 6.878], [2.446, 10.055, 8.788], [5.78, 3.259, 11.324], [5.732, 0.652, 10.24], [6.163, 3.412, 6.347], [1.375, 8.033, 5.343], [5.914, 8.73, 10.717], [6.533, 6.437, 9.839], [9.553, 9.107, 11.585], [8.824, 4.387, 7.165], [4.351, 5.427, 14.243], [5.473, 5.838, 13.147], [7.292, 1.156, 7.99], [9.313, 5.088, 13.926], [5.41, 6.345, 5.854], [3.99, 7.219, 9.652], [6.736, 7.254, 5.544], [0.192, 0.014, 9.736], [0.376, 8.959, 7.595], [8.032, 5.595, 7.845], [9.531, 3.603, 8.405], [0.558, 3.048, 8.427], [3.46, 4.846, 8.426], [6.916, 9.828, 6.143], [6.104, 4.539, 12.326], [7.037, 2.828, 10.339], [0.179, 8.973, 5.996], [4.008, 6.889, 5.16], [3.392, 2.081, 8.448], [5.607, 4.732, 5.53], [0.153, 5.331, 13.089], [7.649, 8.38, 6.335], [3.836, 6.4, 8.303], [9.908, 4.815, 6.025], [5.872, 1.86, 5.881], [9.668, 0.127, 10.955], [5.21, 6.528, 7.452], [0.952, 8.087, 10.035], [0.806, 2.585, 11.559], [7.77, 8.082, 7.946], [5.328, 7.265, 10.556], [9.063, 7.0, 9.957], [9.162, 8.438, 5.698], [3.307, 0.58, 7.825], [7.838, 6.786, 8.923], [10.186, 1.406, 11.821], [0.368, 4.008, 12.169], [0.934, 4.253, 5.919], [5.378, 2.06, 12.38], [4.21, 3.451, 8.711], [7.092, 1.334, 9.639], [4.096, 10.004, 12.085], [1.022, 9.355, 9.009], [5.609, 10.116, 11.506], [0.987, 2.714, 5.298], [4.561, 3.554, 10.304], [1.383, 4.032, 7.448], [1.86, 5.415, 5.286], [4.829, 0.07, 7.574], [0.009, 6.674, 12.135], [8.255, 0.497, 10.332], [2.594, 0.757, 6.37], [7.766, 3.491, 6.366], [6.66, 6.777, 13.812], [0.278, 0.039, 5.49], [2.464, 6.873, 5.756], [2.168, 2.068, 12.307], [0.528, 1.597, 7.679], [10.146, 7.694, 10.946], [1.073, 1.298, 6.149], [6.03, 9.328, 15.406], [4.506, 7.057, 19.802], [3.928, 1.724, 19.669], [2.44, 8.727, 23.42], [0.969, 8.73, 22.026], [1.473, 5.598, 13.996], [8.94, 8.738, 21.819], [2.442, 1.725, 23.419], [8.36, 8.614, 19.675], [10.224, 0.09, 20.177], [6.544, 3.304, 15.899], [1.294, 10.478, 23.84], [2.153, 4.088, 16.563], [2.441, 5.223, 23.417], [10.358, 3.476, 22.304], [10.18, 3.564, 20.146], [7.694, 5.229, 23.404], [3.739, 6.976, 23.789], [5.104, 6.978, 22.314], [3.632, 5.006, 19.716], [3.738, 10.476, 23.795], [0.048, 1.81, 18.193], [9.968, 6.921, 20.148], [1.8, 8.456, 18.972], [8.941, 1.728, 21.822], [0.98, 10.002, 16.446], [0.972, 5.226, 22.021], [5.102, 10.477, 22.316], [2.769, 5.985, 15.405], [4.393, 7.02, 16.609], [4.875, 10.482, 20.237], [1.893, 5.615, 18.905], [3.686, 8.731, 21.834], [9.94, 5.184, 18.067], [4.908, 3.448, 20.284], [3.564, 0.524, 14.996], [4.828, 2.037, 17.926], [6.216, 8.729, 22.02], [5.105, 3.476, 22.313], [0.865, 3.694, 18.398], [7.652, 3.551, 19.515], [6.218, 1.726, 22.027], [6.93, 8.474, 18.133], [10.359, 6.978, 22.302], [0.542, 7.016, 18.302], [8.991, 6.981, 23.772], [6.548, 10.475, 23.838], [7.693, 8.729, 23.405], [8.944, 5.23, 21.819], [0.607, 8.721, 15.059], [1.294, 3.478, 23.84], [8.989, 10.48, 23.782], [3.69, 1.724, 21.833], [2.476, 0.356, 19.29], [0.742, 10.303, 18.445], [7.696, 1.76, 17.878], [7.696, 1.726, 23.41], [10.356, 10.48, 22.307], [3.738, 3.473, 23.789], [3.632, 9.01, 19.584], [8.822, 1.673, 19.62], [6.218, 5.229, 22.019], [6.549, 3.481, 23.835], [1.296, 6.975, 23.835], [1.141, 9.833, 13.504], [8.989, 3.479, 23.775], [5.888, 6.763, 18.075], [3.69, 5.224, 21.833], [6.354, 3.374, 17.84], [0.972, 1.729, 22.025], [6.55, 6.979, 23.833], [7.736, 10.487, 19.854], [4.135, 8.964, 15.887], [8.35, 5.333, 15.639], [4.307, 9.474, 17.765], [6.681, 0.004, 17.436], [9.094, 8.605, 14.704], [5.969, 2.534, 14.217], [7.231, 5.429, 17.338], [7.355, 6.692, 19.756], [1.039, 2.878, 9.96], [2.501, 3.225, 19.442], [2.954, 2.302, 15.937], [7.277, 8.668, 13.997], [6.732, 10.08, 12.721], [4.808, 6.719, 11.974], [8.726, 5.209, 19.766], [9.776, 8.721, 18.23], [2.72, 0.372, 13.125], [2.744, 8.067, 14.803], [4.906, 4.907, 18.222], [1.014, 7.017, 16.338]]}, "structure_after_r2SCAN": {"cell_angstrom": [10.5, 10.5, 29.0], "elements": "O O Si O Si O Si O O O O Si O Si O O Si O O O O O O Si O O O O Si O O O Si Si Si O O Si O O Si O Si O O Si Si O O Si O Si Si O Si Si O O O O O O O O O O O Si O O Si Si O O Hf Hf O O O Hf Hf O O O O Hf Hf O Hf O Hf Hf O O O O O O O Hf Hf O O O O O O O O O Hf Hf O O O Hf Hf O O Hf O Hf O O O O Hf O Hf Hf O Hf Hf O O O O O Hf O Hf O O O Sn Hg O Hg O Hg O O O O Hg Sn O O Sn O Sn O O O", "tags": "00001100111011010101000000110000100001011011001110101111010001100100101011122122111212212221211121221111211112211212122221222111222112221212122111111111111111111111", "positions_angstrom": [[2.664, 7.051, 7.376], [5.564, 3.476, 7.848], [6.219, 0.589, 6.878], [2.446, 10.055, 8.788], [5.835, 3.286, 11.28], [5.783, 0.685, 10.199], [6.163, 3.412, 6.347], [1.375, 8.033, 5.343], [6.018, 8.724, 10.581], [6.539, 6.396, 9.808], [9.548, 9.12, 11.564], [8.824, 4.387, 7.165], [4.569, 5.445, 14.184], [5.646, 5.877, 13.06], [7.292, 1.156, 7.99], [9.577, 5.061, 13.966], [5.41, 6.345, 5.854], [3.999, 7.222, 9.651], [6.736, 7.254, 5.544], [0.236, 0.022, 9.754], [0.376, 8.959, 7.595], [8.032, 5.595, 7.845], [9.531, 3.603, 8.405], [0.558, 3.048, 8.427], [3.46, 4.846, 8.426], [6.916, 9.828, 6.143], [6.233, 4.584, 12.222], [7.081, 2.862, 10.288], [0.179, 8.973, 5.996], [4.008, 6.889, 5.16], [3.392, 2.081, 8.448], [5.607, 4.732, 5.53], [0.326, 5.37, 13.027], [7.649, 8.38, 6.335], [3.836, 6.4, 8.303], [9.908, 4.815, 6.025], [5.872, 1.86, 5.881], [9.71, 0.154, 10.961], [5.21, 6.528, 7.452], [0.958, 8.081, 10.011], [0.867, 2.604, 11.528], [7.77, 8.082, 7.946], [5.367, 7.275, 10.507], [9.057, 7.006, 9.965], [9.162, 8.438, 5.698], [3.307, 0.58, 7.825], [7.846, 6.784, 8.917], [10.241, 1.436, 11.823], [0.466, 4.039, 12.112], [0.934, 4.253, 5.919], [5.44, 2.115, 12.369], [4.21, 3.451, 8.711], [7.145, 1.366, 9.616], [4.243, 9.946, 12.014], [1.028, 9.356, 9.002], [5.733, 10.09, 11.401], [0.987, 2.714, 5.298], [4.583, 3.552, 10.296], [1.383, 4.032, 7.448], [1.86, 5.415, 5.286], [4.829, 0.07, 7.574], [0.044, 6.716, 12.122], [8.322, 0.553, 10.305], [2.594, 0.757, 6.37], [7.766, 3.491, 6.366], [6.871, 6.808, 13.659], [0.278, 0.039, 5.49], [2.464, 6.873, 5.756], [2.265, 2.114, 12.218], [0.528, 1.597, 7.679], [10.157, 7.71, 10.925], [1.073, 1.298, 6.149], [6.195, 9.425, 15.164], [4.662, 7.251, 19.531], [4.045, 1.908, 19.362], [2.576, 8.92, 23.104], [1.106, 8.923, 21.71], [1.723, 5.665, 13.788], [9.076, 8.931, 21.503], [2.578, 1.918, 23.103], [8.533, 8.831, 19.378], [10.345, 0.231, 19.856], [6.751, 3.616, 15.728], [1.43, 10.672, 23.524], [2.303, 4.182, 16.327], [2.577, 5.416, 23.101], [10.494, 3.67, 21.988], [10.316, 3.749, 19.844], [7.83, 5.422, 23.088], [3.875, 7.169, 23.474], [5.24, 7.171, 21.998], [3.759, 5.19, 19.417], [3.874, 10.669, 23.479], [0.18, 1.982, 17.897], [10.118, 7.111, 19.84], [1.948, 8.64, 18.672], [9.077, 1.921, 21.506], [1.174, 10.158, 16.142], [1.109, 5.419, 21.705], [5.238, 10.67, 22.0], [2.958, 6.078, 15.242], [4.558, 7.196, 16.375], [5.005, 10.687, 19.928], [2.057, 5.796, 18.57], [3.822, 8.924, 21.518], [10.093, 5.361, 17.785], [5.079, 3.625, 19.937], [3.717, 0.603, 14.788], [4.913, 2.229, 17.597], [6.352, 8.922, 21.704], [5.241, 3.67, 21.998], [1.009, 3.863, 18.116], [7.793, 3.732, 19.292], [6.354, 1.919, 21.711], [7.125, 8.651, 17.81], [10.495, 7.171, 21.986], [0.694, 7.2, 18.023], [9.127, 7.174, 23.456], [6.684, 10.668, 23.522], [7.829, 8.922, 23.09], [9.08, 5.423, 21.503], [0.786, 8.816, 14.817], [1.43, 3.671, 23.524], [9.125, 10.673, 23.466], [3.826, 1.917, 21.517], [2.612, 0.541, 18.955], [0.88, 10.477, 18.124], [7.783, 1.949, 17.625], [7.832, 1.92, 23.094], [10.492, 10.673, 21.991], [3.874, 3.666, 23.474], [3.764, 9.209, 19.298], [8.962, 1.857, 19.32], [6.354, 5.422, 21.704], [6.685, 3.674, 23.519], [1.432, 7.168, 23.519], [1.278, 9.862, 13.205], [9.125, 3.672, 23.459], [6.033, 6.983, 17.869], [3.826, 5.417, 21.517], [6.448, 3.577, 17.668], [1.108, 1.922, 21.709], [6.686, 7.172, 23.517], [7.867, 10.68, 19.55], [4.291, 9.098, 15.629], [8.54, 5.472, 15.582], [4.486, 9.635, 17.497], [6.853, 0.18, 17.093], [9.265, 8.669, 14.543], [6.115, 2.671, 14.162], [7.419, 5.609, 17.28], [7.496, 6.934, 19.563], [1.071, 2.873, 9.933], [2.623, 3.417, 19.197], [3.129, 2.398, 15.714], [7.471, 8.703, 13.817], [6.901, 10.099, 12.552], [4.897, 6.783, 11.959], [8.837, 5.418, 19.449], [9.934, 8.895, 17.901], [2.868, 0.412, 12.943], [2.915, 8.167, 14.56], [5.003, 5.123, 17.908], [1.178, 7.138, 16.072]]}, "run_times": ["melt and quench of 2 cells with the learned potential PET-MAD, 64 runs (164 atoms): 2,399 to 5,592 s each on 4 vCPUs (AMD EPYC, Intel Xeon).", "r²SCAN relaxation, 123 runs (164 atoms): 128 to 1,615 s each on 16 vCPUs (AMD EPYC, Intel Xeon).", "HSE06 single point, 4 runs (164 atoms): 412 to 1,012 s each on 16 vCPUs (AMD EPYC, Intel Xeon)."]}